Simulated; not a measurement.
{"formula": "InSb", "space_group": "F-43m", "property": "the elastic constants, and the bulk, shear and Young's moduli", "method": {"name": "small strains, starting from the crystal as relaxed in revPBE", "program": "our DFT code", "run_in": "revPBE", "as_run": ["Our DFT code strained the relaxed crystal, in revPBE."], "in_general": "The cell is strained slightly along each independent direction, its atoms are relaxed, and the elastic constants are read from the stresses, in the ground state's own method and magnetic order. The moduli are Hill's means for a dense polycrystal at 0 K. They say how a perfect crystal gives at first, and nothing of when it yields or breaks. Our DFT code, VASP or ABINIT gives the forces and stresses, and our own scripts fit the constants to them. Outside our DFT code they also relax the atoms, and they correct VASP's stress for its cutoff."}, "notes": ["Our DFT code strained the relaxed crystal, in revPBE."], "structure": {"cell": {"a": 6.694}, "sites": [["In", "4a", 0, 0, 0], ["Sb", "4c", 0.25, 0.25, 0.25]], "relaxed_in": "revPBE", "starting_structure": "a measured one from the Crystallography Open Database"}, "values": {"bulk_modulus_in_GPa": 34, "shear_modulus_in_GPa": 19, "Young's_modulus_in_GPa": 48}, "notes_on_the_results": {"notes": ["Elastic constants in GPa (atoms relaxed under strains of about 2%): C₁₁ = 50.7, C₁₂ = 24.9, C₄₄ = 24.7.", "A polycrystal, by Hill's mean: bulk modulus 33.5 GPa, shear modulus 19.0 GPa, Young's modulus 48.0 GPa, Poisson's ratio 0.26."]}, "run_times": {"this_calculation": ["Our DFT code, revPBE relaxation in a fixed cell for the elastic constants, 2 runs (2 atoms, 17×17×17 k-mesh, 3 steps): 25 to 69 s each on 16 vCPUs (Intel Xeon)."]}}